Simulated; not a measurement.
{"formula": "La2ScIn", "space_group": "I4/mmm", "property": "electric field gradients and quadrupole couplings", "method": {"name": "r²SCAN", "program": "dft", "known_error": "In our tests on 74 crystals, 83 quadrupole couplings of various elements lay typically 10% from the measured ones, and within 25% four times in five, though small ones can be far off."}, "notes": ["The gradients are for atoms at rest. Vzz is the tensor's principal value of largest size. A coupling is the size of eQVzz/h, for the isotope's tabulated quadrupole moment Q (Stone, IAEA, INDC(NDS)-0833, 2021).", "Spin–orbit coupling is left out, which can move the gradients at and beside In. In our tests it moved some heavy elements' by next to nothing, and Bi's in Bi₂Se₃ by over half."], "caution": "Some of these results are doubtful; see the notes after them.", "structure": {"cell": {"a": 4.794, "c": 10.277}, "sites": [["La", "4d", 0, 0.5, 0.25], ["Sc", "2a", 0, 0, 0], ["In", "2b", 0, 0, 0.5]], "relaxed_in": "r²SCAN", "starting_structure": "a calculated one from the Alexandria database"}, "values": {"sites": {"La": {"Vzz_1e21_V_per_m2": -12.8, "asymmetry": 0.0, "isotope": "139La", "quadrupole_coupling_size_MHz": 63.9, "highest_NQR_line_MHz": 13.7}, "Sc": {"Vzz_1e21_V_per_m2": -0.91, "asymmetry": 0.0, "isotope": "45Sc", "quadrupole_coupling_size_MHz": 4.81, "highest_NQR_line_MHz": 1.03}, "In": {"Vzz_1e21_V_per_m2": 2.84, "asymmetry": 0.0, "Vzz_axis": "along c", "isotope": "115In", "quadrupole_coupling_size_MHz": 52.9, "highest_NQR_line_MHz": 8.82}}}, "ground_state": {"method": "r²SCAN", "program": "dft", "energy_above_hull_meV_per_atom": 79, "magnetic_order": "none"}, "notes_on_the_results": {"notes": ["By Löwdin's projections, In's p orbital along the axis of Vzz holds 0.72 electrons, and the two across it 0.89 each on average. These counts move charge from anions to cations, so they compare only between sites with like neighbours, and to about 0.03 electron. In our tests an imbalance of under 0.2 electron followed the gradient poorly.", "At La and Sc, a coarser mesh of k-points may change the gradient by up to a quarter, or by 0.04 × 10²¹ V/m² where it is small."]}, "run_times": {"this_property": ["r²SCAN single point with electric field gradients (4 atoms, 9,216 k-points): 31 s on 16 vCPUs (Intel Xeon).", "r²SCAN single point with electric field gradients (4 atoms, 3,456 k-points): 47 s on 4 vCPUs (Intel Xeon).", "r²SCAN single point (4 atoms, 2,025 k-points): 29 s on 4 vCPUs (Intel Xeon).", "Together these used 13 vCPU-minutes."]}}